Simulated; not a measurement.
{"formula": "CuAlO2", "space_group": "P6_3/mmc", "property": "point defect", "of": {"defect": "C on O's site"}, "method": {"name": "r²SCAN supercell at one k-point, searched from several starting structures in PBEsol, corrected for its size, and set against HSE06's band edges", "program": "VASP 6.6.1, with our DFT code for the band edges and the permittivity, and pydefect 0.10.1 for the correction", "known_error": "Twenty-four acceptors' levels were 0.26 eV from measured ones on average, and mostly too deep; formation energies were 0.5 eV off for Schottky and Frenkel pairs, nearly all in halides, and a like calculation of neutral oxygen vacancies was 0.8 eV off."}, "notes": ["Charges from +2 to −2 were calculated, in a supercell of 96 atoms whose images lie 9.9 Å apart. There, at one mean-value k-point, away from Γ, VASP relaxed 15 defect structures with PBEsol, and then, with r²SCAN, the best at each charge that the defect held. A relaxation stops, often at its first step in the second functional, once it is predicted to gain under 4 meV more in the first or 8 meV in the second, and that gain is counted. One that runs out of steps may have up to 50 meV left. The size correction (after Kumagai and Oba) uses a static permittivity of 6.7 to 10.2 by axis.", "O₂ is taken as no richer than at 1000 K and 1 bar, and all else is at 0 K.", "The remaining notes are on the crystal's structure and ground state.", "r²SCAN puts Cu's and Ag's filled d levels too high, so such a compound's gap is typically 0.8 to 1.5 eV too narrow, and can close."], "caution": "Some of these results are doubtful; see the notes after them.", "structure": {"cell": {"a": 2.845, "c": 11.295}, "sites": [["Cu", "2c", "1/3", "2/3", 0.25], ["Al", "2a", 0, 0, 0], ["O", "4f", "1/3", "2/3", 0.0853]], "relaxed_in": "r²SCAN", "starting_structure": "a measured one from the Crystallography Open Database"}, "values": {"host_band_gap_eV": 3.49, "stable_charges": [0, -1, -2], "transition_levels": [{"charges": "0/-1", "above_valence_band_eV": 1.88, "below_conduction_band_eV": 1.62}, {"charges": "-1/-2", "above_valence_band_eV": 2.64, "below_conduction_band_eV": 0.86}], "formation_energy_with_fermi_level_at_valence_band_top_eV": {"+1": 7.16, "0": 7.11, "-1": 8.99, "-2": 11.63}, "formation_energy_with_fermi_level_in_mid_gap_eV": 7.11, "growth_for_these_energies": {"favours_the_defect": "most", "chemical_potentials_from_elements_at_0_K_eV": {"C": -0.58, "O": -1.76}, "in_equilibrium_with": ["elemental Cu", "solid Al₂O₃ from the Materials Project", "solid CO₂ from the Materials Project"]}, "unpaired_electrons": {"0": 2, "-1": 1, "-2": 0}, "capture_of_a_carrier": {"charge_before": -1, "captures": "hole", "zero_phonon_line_eV": 1.88, "relaxation_energy_eV": 0.54, "mean_phonon_energy_meV": 69, "huang_rhys_factor": 7.8, "classical_barrier_to_nonradiative_capture_eV": 0.83, "emission_peak_if_radiative_eV": 1.34, "emission_width_at_300_K_eV": 0.49}}, "ground_state": {"method": "r²SCAN", "program": "our DFT code", "energy_above_hull_meV_per_atom": 0, "magnetic_order": "none"}, "notes_on_the_results": {"notes": ["Aligned by the mean electrostatic potential, HSE06's valence-band top lies 0.86 eV below r²SCAN's, and its conduction-band bottom 0.35 eV above r²SCAN's, whose gap is 2.28 eV with the supercell's settings. Unless it is said below, a deep level stays put while those edges move, so its depth changes by that edge's shift.", "No positive state was found to be stable in the gap (though the crossing (+1/0) lies only 0.05 eV inside the valence band).", "At a charge of −2, it has 1 Cu at 1.76 Å and 3 Al at 1.95 Å, where O had 1 Cu at 1.86 Å and 3 Al at 1.90 Å. At a charge of −1, with one unpaired electron and 47% of the atoms' spin on one C, it has 1 Cu at 1.76 Å and 3 Al at 1.98 to 2.05 Å, where O had 1 Cu at 1.86 Å and 3 Al at 1.90 Å. At a charge of 0, with two unpaired electrons and 51% of the atoms' spin on one C, it has 1 Cu at 1.74 Å and 3 Al at 2.11 Å, where O had 1 Cu at 1.86 Å and 3 Al at 1.90 Å, and lies 0.3 Å off the site.", "At a charge of −1 the defect can capture a hole from the valence-band top, which frees 1.88 eV. The atoms then move, by 1.3 amu^½ Å in mass-weighted distance, and give 0.54 eV to phonons, so the emission peaks at 1.34 eV. Of that relaxation, 0.14 eV is the correction for the cell's size, mostly for the ions' polarisation beyond it. The motion and its forces are only those within the cell. By the forces that set off that motion, the phonons' mean energy is 69 meV, and so the Huang–Rhys factor is 7.8. That makes the band 0.45 eV wide at half its height in the cold, and 0.49 eV at 300 K. The two states' parabolas cross 0.83 eV up, which is the classical barrier to capture without light. Any error in HSE06's gap passes into these energies. Stiff modes rule the phonons' mean energy, so the Huang–Rhys factor is a lower bound. In our tests in GaN, this method's emission peaks were 0.15 to 0.9 eV too low.", "With the Fermi level at the valence-band top, the formation energy is 8.30 eV at a charge of +2. By these runs that charge is never stable, and in a larger cell the defect may not keep it.", "At a charge of +1, where it isn't stable, the last carriers may be the band's own, which only so small a cell holds near the defect. Each charge's spin was chosen at a k-point that splits degenerate levels, and in PBEsol unless another came close there, so a higher one may be the true one. Only the nearest neighbours are listed, so longer bonds may be left out. HSE06 often makes so wide a gap too narrow, by a few tenths of an eV or, in the widest, by over 2 eV, so levels may lie further from one edge or both than is given, and one just inside the true gap may be missed. The edges' error also passes into the formation energies of charged states, and of those with a shallow or localised carrier."]}, "run_times": {"this_property": ["Our DFT code, r²SCAN single point (8 atoms, 128 k-points): 3 s on 4 vCPUs (AMD EPYC 9R45).", "Our DFT code, HSE06 single point with band energies (8 atoms, 128 k-points, bands at 4 k-points): 19 s on 16 vCPUs (Intel Xeon).", "Our DFT code, r²SCAN single point with band energies (8 atoms, 300 k-points, bands at 4 k-points): 5 s on 4 vCPUs (Intel Xeon 6975P-C).", "Our DFT code, r²SCAN DFPT Γ-point phonons, permittivity and Born charges with their ground state (8 atoms, 300 k-points, further k-points of its own for the field's response): 28 s on 4 vCPUs (AMD EPYC 9R45).", "pydefect, finite-size charge corrections, 21 runs: 2 to 6 s each on 4 vCPUs (AMD EPYC), summing to 64 s.", "Its runs, timed or not, include those on the perfect crystal, and any on an element, but not those behind its hull of competing phases."]}}